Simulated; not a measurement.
{"fragment": "CH2CH", "formula": "C2H3", "face": "RuAl(100)", "about": "Part of a network of reactions for the thermal atomic layer deposition of RuAl on itself. The slab was cut from the crystal at rev-vdW-DF2's lattice (a = 2.993 Å), and is 8.8 Å thick, with its lowest 57% of atoms held and Al outermost. In rev-vdW-DF2 it had the lowest surface energy of 8 endings of 5 low-index faces that aren't polar, each in its smallest cell, at chemical potentials midway between those of the film's equilibria with its two neighbouring solids. In rev-vdW-DF2's tests of this slab with Cl, CO and an adatom, a finer k-mesh than the energies' moved an energy of adsorption by up to 0.02 eV (0.9%), a wider cell (where the site was the same) by 0.02 eV (0.9%), and more held layers by 0.02 eV (1.2%), where the percentages are of those energies' mean size.", "method": "Plane-wave PAW DFT. rev-vdW-DF2 made the structures and vibrations, from starts that learned potentials proposed, and r²SCAN+rVV10, optB88-vdW and RPBE are single points on those structures. optB88-vdW is close kin to rev-vdW-DF2, so their agreement shows little, and RPBE has no dispersion, so it binds large fragments too weakly. A star marks what is adsorbed. Each fragment is alone in its cell on a clean face, where a film that grows is crowded and rough. Energies are electronic, with no zero-point energy unless they say so. The slab is Al48Ru36, with its lowest 48 atoms held, in a cell of 1.07 nm² by 25 Å, with a dipole correction. Its k-mesh is 2×2 shifted for structures and 3×3 for energies, which are extrapolated from a Gaussian smearing of 0.2 eV. Each energy had a search for lower electronic states. rev-vdW-DF2's also tested for a magnet, and the other methods have spin only where it found one. Free molecules and solids were relaxed in rev-vdW-DF2 too, in cells and meshes of their own, and each method has one cutoff for them and the slab. Atoms count as bonded within 1.22 times the sum of their covalent radii plus 0.1 Å, and hollows of different stacking aren't told apart. Wavenumbers are with the slab held still, so by the reduced mass the stretch of a bond to one of its atoms is too low, by up to about half where that atom is much the lighter.", "search": "The learned potential PET-MAD relaxed 40 starts, which were made by docking it at random sites. It then tried 16 changes to the lowest. Another learned potential relaxed 96 more starts. DFT relaxed 5 of the proposed structures.", "known_errors": ["Against 9 binding energies of H, O and small molecules on Ru, Rh and Ir, derived from measurements, the mean absolute error was 0.33 eV (29% of the mean size) in rev-vdW-DF2, 0.49 (43%) in r²SCAN+rVV10, 0.33 (29%) in optB88-vdW and 0.29 (25%) in RPBE. In rev-vdW-DF2, all of them were too strong. RPBE's error is mostly that of NH₃ and two alkanes, which it binds too weakly or not at all. In rev-vdW-DF2, 7 differences between them of over 0.2 eV (0.61 on average) were 25% off, and 100% had the right sign. So rev-vdW-DF2 missed our pass mark (0.2 eV and 25%, with differences under 50% off and 85% right in sign). Trends between faces are barely tested. No measured case had a halogen, a precursor or a large ligand, or was on Mo or a compound.", "A random 75 early fragments were searched again, about three times as hard and from another seed. In rev-vdW-DF2 that found a state over 0.1 eV lower (3% of a mean formation energy) in 6 of them, by at most 0.8 eV. The larger ones among them had had about 50 to 65 starts on PET-MAD, where later ones have 112."], "formation_energy_eV": {"reaction": "2 CH4(g) → CH2CH* + 2.5 H2(g)", "rev-vdW-DF2": 2.18, "r²SCAN+rVV10": 2.54, "optB88-vdW": 2.05, "RPBE": 2.57, "range": "0.52 eV, 22% of their mean size (0.49 eV without RPBE)", "signs": "agree"}, "in_rev-vdW-DF2": {"bonded": "C to 1 Al", "bonds_to_the_slab_Å": {"C1–Al(s)": [2.0]}, "own_bonds_Å": {"C1–H2": 1.1, "C1–C3": 1.34, "C3–H4": 1.1, "C3–H5": 1.1}, "bader_charge_e": -0.83, "bader_charges_e": {"C1": -0.67, "H2": -0.02, "C3": -0.11, "H4": -0.03, "H5": 0.0}, "work_function_eV": {"clean": 3.36, "with_it": 3.72}, "largest_move_of_a_slab_atom_Å": 0.29, "poses_and_their_eV_above_it_on_the_structures_mesh": [["C to 1 Al", 0.0], ["C to 1 Al (×2)", 0.1], ["C to 3 Al and 1 Ru; H to 1 Al; C to 1 Al", 0.3]], "structure_Å": "C1 0.00 0.00 2.28; H2 -0.19 0.93 2.84; C3 0.22 -1.08 3.05; H4 0.43 -2.07 2.60; H5 0.22 -1.06 4.14; Al(s) -0.01 0.07 0.29"}, "run_times": ["a search for a fragment's poses with the learned potential PET-MAD (89 atoms): 167 s on 16 vCPUs (AMD EPYC).", "relaxations with a learned potential, and not DFT (89 atoms): 15 s on one shared H100.", "rev-vdW-DF2 relaxation of a slab, 6 runs (84 to 89 atoms): 28 to 177 s each on 16 vCPUs (AMD EPYC).", "rev-vdW-DF2 single point on a slab, with a search for lower electronic states, 3 runs (84 to 89 atoms): 19 to 311 s each on 16 vCPUs (AMD EPYC).", "r²SCAN+rVV10 single point on a slab, with a search for lower electronic states, 2 runs (84 to 89 atoms): 89 to 147 s each on 16 vCPUs (AMD EPYC).", "optB88-vdW single point on a slab, with a search for lower electronic states, 2 runs (84 to 89 atoms): 42 to 68 s each on 16 vCPUs (AMD EPYC).", "RPBE single point on a slab, with a search for lower electronic states, 2 runs (84 to 89 atoms): 21 to 29 s each on 16 vCPUs (AMD EPYC).", "rev-vdW-DF2 force constants of an adsorbate by finite differences in the DFT code (89 atoms): 572 s on 16 vCPUs (AMD EPYC)."]}